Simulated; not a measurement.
{"material": "KNbO₃/PbZr₀.₇₅Ti₀.₂₅O₃ on YLuO₃(001)", "family": "junctions of perovskite oxides", "design": {"substrate": "YLuO3", "face": "001", "first": "KNbO3", "second": "PbZr0.75Ti0.25O3"}, "junction": "KNbO₃/PbZr₀.₇₅Ti₀.₂₅O₃ on YLuO₃(001)", "structure": "perovskite", "substrate": "YLuO₃", "face": "(001)", "method": {"program": "dft", "version": "0.2.0 for most permittivities and relaxations of superlattices", "settings": "PAW at 520 eV. Each layer is relaxed in r²SCAN as a strained bulk crystal. Its band edges are those of a dielectric-dependent hybrid, which is PBE0 with its share of exact exchange set once to the inverse of the layer's electronic permittivity in r²SCAN. r²SCAN adds the shifts from a finer k-mesh and from spin–orbit coupling. The potentials at the atoms of an r²SCAN superlattice line up the two layers, whose middles are held while the interfaces relax, and the barriers are the mean of its two interfaces'."}, "check_against_measurements": {"summary": "The barrier for holes was compared with five measured junctions (Schafranek et al., 2011; Treske et al., 2015; Baniecki et al., 2017; Kim et al., 2019; Hoffmann et al., 2026), which are too few for a verdict. Two of the five are photoemission values that their authors think 0.3 and 0.4 eV too small, and two more junctions were left out since laboratories disagree. Its mean error was 0.58 eV in a value, more than the measured values' mean size of 0.34 eV, and 0.43 eV in a change between two junctions, which beats predicting no change (0.73 eV) only through one of the five. Two barriers calculated as 1.1 eV were measured as 0.16 and 0.30 eV, and one calculated as −0.54 eV as 0.15 eV. HSE06, which hadn't been chosen beforehand, did better on the same five, with 0.37 eV in a value and 0.16 eV in a change. The barrier for electrons did worse than predicting no change, with a mean error of 1.2 eV on six junctions, whose values were derived from valence offsets and gaps, or from tunnelling fits that their authors call underestimates (Kim et al., 2017 and 2019; Cho et al., 2021). Alloys and the gaps are unchecked.", "properties": {"barrier for holes": {"bar": "missed, with too few cases, an error in a change of 0.43 eV, against a bar of 0.35 and 0.73 for predicting no change, and an error in a value of 0.58 eV, against a bar of 0.17", "least_change_taken_as_resolved": "0.75 eV"}}, "failed": {"barrier for electrons": "an error in a change of 0.83 eV, against a bar of 0.13 and 0.27 for predicting no change"}}, "warnings": "An alloy is one small ordered cell, the interfaces are undoped, and the atoms don't vibrate. Whether a layer could be grown, or would relax its strain, separate or take another structure, is untested. Each bulk layer keeps a centre of inversion, so a ferroelectric is calculated unpolarised. The superlattice's free planes can polarise. In five junctions with a titanate, barring their moves in the plane changed the r²SCAN line-up by up to 0.05 eV. Relaxed in the DFT code's r²SCAN, eleven alloys' lattice constants lay from 0.1% below to 0.8% above the interpolated ones, so an alloy's strains can be out by that much. Two B cations in equal amounts are in rock-salt order, whose gap may be far from a random alloy's. The layers share an AO plane at one interface and a BO₂ plane at the other, and the barriers are the mean of the two. Those planes leave no charge even where the cations' valences differ, so any electron gas is left out.", "definitions": "The barrier for electrons is the second layer's conduction edge less the first's, and that for holes is the first's valence edge less the second's. Of the four methods, the last is the result, and the only one that the check against measurements speaks of. The substrate only sets the lattice in the plane. Strain is positive under tension, against a lattice that in an alloy is interpolated linearly between calculated ones.", "barriers_from_the_first_layer_into_the_second_eV": {"r²SCAN": {"electrons": 1.098, "holes": -0.478}, "HSE06": {"electrons": 1.263, "holes": -0.731}, "dielectric-dependent hybrid": {"electrons": 1.2, "holes": -0.701}, "that hybrid with spin–orbit coupling": {"electrons": 1.108, "holes": -0.69}}, "calculated_alignment": "staggered (type II)", "layers": [{"material": "KNbO₃", "is_an_ordered_model_of_an_alloy": false, "strains_along_the_cell_vectors_in_the_plane_percent": [1.8, 1.8], "principal_strains_in_the_plane_percent": [1.8, 1.8], "strain_along_the_growth_percent": -0.65, "mean_bonds_A": {"Nb–O": 2.018}, "mean_B_O_B_angles_degrees": {"in the plane": 180.0, "across the plane": 180.0}, "electronic_permittivity_r2scan": 5.84, "share_of_exact_exchange": 0.171, "orbitals_of_the_edges_r2scan": {"valence": {"O 2p": 1.0}, "conduction": {"Nb 4d": 1.0}}, "gap_eV": {"r²SCAN": 1.834, "HSE06": 2.702, "dielectric-dependent hybrid": 2.789, "that hybrid with spin–orbit coupling": 2.754}, "structure_before_relaxing_A": {"symbols": ["O", "O", "O", "O", "O", "O", "O", "O", "O", "O", "O", "O", "Nb", "Nb", "Nb", "Nb", "K", "K", "K", "K"], "cell": [[5.754, 0.0, 0.0], [0.0, 5.754, 0.0], [0.0, 0.0, 7.906693]], "positions": [[1.29465, 1.58235, -0.197695], [4.17165, 1.29465, 0.197695], [1.58235, 4.45935, -0.197695], [4.45935, 4.17165, 0.197695], [0.287659, 0.0, 1.976673], [2.589341, 2.877, 1.976673], [1.29465, 1.58235, 4.151042], [4.17165, 1.29465, 3.755651], [1.58235, 4.45935, 4.151042], [4.45935, 4.17165, 3.755651], [-0.287659, 0.0, 5.930019], [3.164659, 2.877, 5.930019], [0.0, 0.0, 0.0], [2.877, 2.877, 0.0], [0.0, 0.0, 3.953346], [2.877, 2.877, 3.953346], [2.877, 0.0, 1.976673], [0.0, 2.877, 1.976673], [2.877, 0.0, 5.930019], [0.0, 2.877, 5.930019]]}, "structure_after_relaxing_A": {"symbols": ["O", "O", "O", "O", "O", "O", "O", "O", "O", "O", "O", "O", "Nb", "Nb", "Nb", "Nb", "K", "K", "K", "K"], "cell": [[5.754, 0.0, 0.0], [0.0, 5.754, 0.0], [0.0, 0.0, 7.939891]], "positions": [[1.438475, 1.438492, 7.939618], [4.315475, 1.438508, 0.000272], [1.438525, 4.315492, 7.939618], [4.315525, 4.315508, 0.000272], [0.000406, -7e-06, 1.984973], [2.876594, 2.876993, 1.984973], [1.438475, 1.438492, 3.970218], [4.315475, 1.438508, 3.969673], [1.438525, 4.315492, 3.970218], [4.315525, 4.315508, 3.969673], [5.753594, 7e-06, 5.954918], [2.877406, 2.877007, 5.954918], [0.0, -0.0, 0.0], [2.877, 2.877, 0.0], [0.0, 0.0, 3.969945], [2.877, 2.877, 3.969945], [2.876981, 3e-06, 1.984973], [1.9e-05, 2.877003, 1.984973], [2.877019, -3e-06, 5.954918], [-1.9e-05, 2.876997, 5.954918]]}}, {"material": "PbZr₀.₇₅Ti₀.₂₅O₃", "is_an_ordered_model_of_an_alloy": true, "strains_along_the_cell_vectors_in_the_plane_percent": [-0.36, -0.36], "principal_strains_in_the_plane_percent": [-0.36, -0.36], "strain_along_the_growth_percent": 0.7, "mean_bonds_A": {"Zr–O": 2.099, "Ti–O": 1.99}, "mean_B_O_B_angles_degrees": {"in the plane": 161.6, "across the plane": 162.9}, "electronic_permittivity_r2scan": 6.31, "share_of_exact_exchange": 0.159, "orbitals_of_the_edges_r2scan": {"valence": {"O 2p": 0.768, "Pb 6s": 0.225}, "conduction": {"O 2p": 0.013, "Zr 4d": 0.24, "Ti 3d": 0.721, "Pb 6p": 0.024}}, "gap_eV": {"r²SCAN": 2.454, "HSE06": 3.234, "dielectric-dependent hybrid": 3.288, "that hybrid with spin–orbit coupling": 3.172}, "structure_before_relaxing_A": {"symbols": ["O", "O", "O", "O", "O", "O", "O", "O", "O", "O", "O", "O", "Zr", "Zr", "Zr", "Ti", "Pb", "Pb", "Pb", "Pb"], "cell": [[5.754, 0.0, 0.0], [0.0, 5.754, 0.0], [0.0, 0.0, 8.185873]], "positions": [[1.29465, 1.58235, -0.204624], [4.17165, 1.29465, 0.204624], [1.58235, 4.45935, -0.204624], [4.45935, 4.17165, 0.204624], [0.287732, 0.0, 2.046468], [2.589268, 2.877, 2.046468], [1.58235, 1.29465, 4.29756], [4.45935, 1.58235, 3.888313], [1.29465, 4.17165, 4.29756], [4.17165, 4.45935, 3.888313], [-0.287732, 0.0, 6.139405], [3.164732, 2.877, 6.139405], [0.0, 0.0, 0.0], [2.877, 2.877, 0.0], [0.0, 0.0, 4.092937], [2.877, 2.877, 4.092937], [2.877, 0.0, 2.046468], [0.0, 2.877, 2.046468], [2.877, 0.0, 6.139405], [0.0, 2.877, 6.139405]]}, "structure_after_relaxing_A": {"symbols": ["O", "O", "O", "O", "O", "O", "O", "O", "O", "O", "O", "O", "Zr", "Zr", "Zr", "Ti", "Pb", "Pb", "Pb", "Pb"], "cell": [[5.754, 0.0, 0.0], [0.0, 5.754, 0.0], [0.012286, -0.045993, 8.225508]], "positions": [[1.146271, 1.700613, 7.963839], [3.981951, 1.108193, 0.022525], [1.784334, 4.599814, 8.202983], [4.620014, 4.007394, 0.261668], [0.247516, 0.197964, 2.060354], [2.672842, 2.656212, 2.120421], [1.526007, 1.428055, 4.371606], [4.331805, 1.519193, 4.090263], [1.434481, 4.188814, 4.135245], [4.240279, 4.279952, 3.853902], [5.51877, -0.243957, 6.165154], [3.093444, 3.051795, 6.105087], [-0.0, -0.0, -0.0], [2.877, 2.877, -0.0], [0.006143, -0.022997, 4.112754], [2.883143, 2.854003, 4.112754], [2.8377, 0.073636, 2.077458], [0.020219, 2.851355, 2.169055], [2.928585, -0.119629, 6.148049], [-0.007933, 2.856652, 6.056453]]}}], "superlattice": {"thicknesses_A": {"KNbO₃": 21.8, "PbZr₀.₇₅Ti₀.₂₅O₃": 26.7}, "atoms_held": [1, 3, 6, 8, 11, 14, 17, 20, 23, 26, 29, 31, 34, 36, 39, 42, 45, 48, 51, 53, 56, 59, 63, 66, 70, 73, 76, 79, 82, 85, 89, 92, 95, 98, 102, 105, 108, 111, 115, 118], "structure_before_relaxing_A": {"symbols": ["O", "O", "O", "O", "O", "O", "O", "O", "O", "O", "O", "O", "O", "O", "O", "O", "O", "O", "O", "O", "O", "O", "O", "O", "O", "O", "O", "O", "O", "O", "O", "O", "O", "Nb", "Nb", "Nb", "Nb", "Nb", "Nb", "Nb", "Nb", "Nb", "Nb", "Nb", "K", "K", "K", "K", "K", "K", "K", "K", "K", "K", "K", "O", "O", "O", "O", "O", "O", "O", "O", "O", "O", "O", "O", "O", "O", "O", "O", "O", "O", "O", "O", "O", "O", "O", "O", "O", "O", "O", "O", "O", "O", "O", "O", "O", "O", "O", "O", "O", "O", "O", "Zr", "Zr", "Zr", "Zr", "Zr", "Zr", "Zr", "Zr", "Zr", "Zr", "Ti", "Ti", "Ti", "Pb", "Pb", "Pb", "Pb", "Pb", "Pb", "Pb", "Pb", "Pb", "Pb", "Pb", "Pb", "Pb"], "cell": [[5.754, 0.0, 0.0], [0.0, 5.754, 0.0], [0.03993, -0.149477, 48.567601]], "positions": [[1.478404, 1.289015, 48.567328], [1.438475, 1.438492, 7.939618], [1.438475, 1.438492, 15.879509], [4.315475, 1.438508, 7.940163], [4.315475, 1.438508, 15.880054], [1.478455, 4.166015, 48.567328], [1.438525, 4.315492, 7.939618], [1.438525, 4.315492, 15.879509], [4.315525, 4.315508, 7.940163], [4.315525, 4.315508, 15.880054], [5.754406, -7e-06, 1.984973], [5.754406, -7e-06, 9.924864], [5.754406, -7e-06, 17.864755], [2.876594, 2.876993, 1.984973], [2.876594, 2.876993, 9.924864], [2.876594, 2.876993, 17.864755], [1.438475, 1.438492, 3.970218], [1.438475, 1.438492, 11.910109], [1.438475, 1.438492, 19.85], [4.315475, 1.438508, 3.969673], [4.315475, 1.438508, 11.909564], [4.315475, 1.438508, 19.849455], [1.438525, 4.315492, 3.970218], [1.438525, 4.315492, 11.910109], [1.438525, 4.315492, 19.85], [4.315525, 4.315508, 3.969673], [4.315525, 4.315508, 11.909564], [4.315525, 4.315508, 19.849455], [5.753594, 7e-06, 5.954918], [5.753594, 7e-06, 13.894809], [2.877406, 2.877007, 5.954918], [2.877406, 2.877007, 13.894809], [2.877406, 2.877007, 21.8347], [-0.0, -0.0, 0.0], [5.754, -0.0, 7.939891], [5.754, -0.0, 15.879782], [2.877, 2.877, 7.939891], [2.877, 2.877, 15.879782], [5.754, -0.0, 3.969945], [5.754, -0.0, 11.909836], [5.754, -0.0, 19.849727], [2.877, 2.877, 3.969945], [2.877, 2.877, 11.909836], [2.877, 2.877, 19.849727], [2.876981, 3e-06, 1.984973], [2.876981, 3e-06, 9.924864], [2.876981, 3e-06, 17.864755], [5.754019, 2.877003, 1.984973], [5.754019, 2.877003, 9.924864], [5.754019, 2.877003, 17.864755], [2.877019, -3e-06, 5.954918], [2.877019, -3e-06, 13.894809], [5.753981, 2.876997, 5.954918], [5.753981, 2.876997, 13.894809], [5.753981, 2.876997, 21.8347], [1.137057, 1.735108, 23.629408], [1.149343, 1.689115, 31.854916], [1.161629, 1.643122, 40.080424], [3.985023, 1.096695, 23.913602], [3.997309, 1.050702, 32.13911], [4.009595, 1.004709, 40.364618], [3.981951, 1.108193, 0.022525], [1.77512, 4.634309, 23.868552], [1.787406, 4.588316, 32.09406], [1.799692, 4.542323, 40.319568], [4.623086, 3.995896, 24.152745], [4.635372, 3.949903, 32.378253], [4.647658, 3.90391, 40.603761], [4.620014, 4.007394, 0.261668], [0.250588, 0.186466, 25.951431], [0.262874, 0.140473, 34.176939], [0.27516, 0.09448, 42.402447], [2.675914, 2.644714, 26.011498], [2.6882, 2.598721, 34.237006], [2.700486, 2.552728, 42.462514], [1.529079, 1.416557, 28.262683], [1.541365, 1.370564, 36.488191], [1.553651, 1.324571, 44.713699], [4.334877, 1.507695, 27.98134], [4.347163, 1.461702, 36.206848], [4.359449, 1.415709, 44.432356], [1.437553, 4.177316, 28.026322], [1.449839, 4.131323, 36.25183], [1.462125, 4.08533, 44.477338], [4.243351, 4.268454, 27.744979], [4.255637, 4.222461, 35.970487], [4.267923, 4.176468, 44.195995], [5.509556, 5.544538, 21.830723], [5.521842, 5.498545, 30.056231], [5.534128, 5.452552, 38.281739], [5.546414, 5.406559, 46.507247], [3.096516, 3.040297, 29.996164], [3.108802, 2.994304, 38.221672], [3.121088, 2.948311, 46.44718], [5.757072, -0.011498, 23.891077], [5.769358, -0.057491, 32.116585], [5.781644, -0.103484, 40.342093], [2.880072, 2.865502, 23.891077], [2.892358, 2.819509, 32.116585], [2.904644, 2.773516, 40.342093], [2.877, 2.877, 0.0], [5.763215, -0.034495, 28.003831], [5.775501, -0.080488, 36.229339], [5.787787, -0.126481, 44.454847], [2.886215, 2.842505, 28.003831], [2.898501, 2.796512, 36.229339], [2.910787, 2.750519, 44.454847], [2.840772, 0.062138, 25.968535], [2.853058, 0.016145, 34.194043], [2.865344, -0.029848, 42.419551], [0.023291, 2.839857, 26.060132], [0.035577, 2.793864, 34.28564], [0.047863, 2.747871, 42.511148], [2.919371, 5.668866, 21.813618], [2.931657, 5.622873, 30.039126], [2.943943, 5.57688, 38.264634], [2.956229, 5.530887, 46.490142], [5.749139, 2.845154, 29.94753], [5.761425, 2.799161, 38.173038], [5.773711, 2.753168, 46.398546]]}, "structure_after_relaxing_A": {"symbols": ["O", "O", "O", "O", "O", "O", "O", "O", "O", "O", "O", "O", "O", "O", "O", "O", "O", "O", "O", "O", "O", "O", "O", "O", "O", "O", "O", "O", "O", "O", "O", "O", "O", "Nb", "Nb", "Nb", "Nb", "Nb", "Nb", "Nb", "Nb", "Nb", "Nb", "Nb", "K", "K", "K", "K", "K", "K", "K", "K", "K", "K", "K", "O", "O", "O", "O", "O", "O", "O", "O", "O", "O", "O", "O", "O", "O", "O", "O", "O", "O", "O", "O", "O", "O", "O", "O", "O", "O", "O", "O", "O", "O", "O", "O", "O", "O", "O", "O", "O", "O", "O", "Zr", "Zr", "Zr", "Zr", "Zr", "Zr", "Zr", "Zr", "Zr", "Zr", "Ti", "Ti", "Ti", "Pb", "Pb", "Pb", "Pb", "Pb", "Pb", "Pb", "Pb", "Pb", "Pb", "Pb", "Pb", "Pb"], "cell": [[5.754, 0.0, 0.0], [0.0, 5.754, 0.0], [0.03993, -0.149477, 48.567601]], "positions": [[1.492996, 1.210945, 48.37682], [1.438475, 1.438492, 7.939618], [1.402617, 1.405872, 15.872026], [4.315475, 1.438508, 7.940163], [4.282428, 1.455617, 15.880996], [1.47597, 4.213293, 48.524807], [1.438525, 4.315492, 7.939618], [1.403085, 4.332657, 15.863792], [4.315525, 4.315508, 7.940163], [4.282278, 4.285972, 15.875576], [5.767614, 0.007571, 1.972824], [5.754406, -7e-06, 9.924864], [5.714117, -0.02708, 17.850158], [2.879175, 2.815813, 2.041861], [2.876594, 2.876993, 9.924864], [2.802026, 2.873052, 17.838754], [1.410593, 1.409838, 3.991061], [1.438475, 1.438492, 11.910109], [1.410401, 1.391231, 19.834029], [4.347592, 1.409743, 3.990291], [4.315475, 1.438508, 11.909564], [4.282408, 1.444936, 19.762258], [1.458382, 4.298449, 3.976765], [1.438525, 4.315492, 11.910109], [1.406104, 4.315403, 19.862078], [4.298374, 4.30044, 3.969729], [4.315525, 4.315508, 11.909564], [4.273563, 4.283762, 19.805346], [5.754047, -0.023876, 5.95997], [5.753594, 7e-06, 13.894809], [2.879238, 2.854303, 5.968454], [2.877406, 2.877007, 13.894809], [2.910734, 2.742185, 21.776195], [-0.032823, 0.039366, 0.027149], [5.754, -0.0, 7.939891], [5.930932, -0.008129, 15.868969], [2.877, 2.877, 7.939891], [3.053464, 2.87146, 15.878152], [5.755793, 0.187128, 3.999809], [5.754, 0.0, 11.909836], [5.932328, -0.014999, 19.81428], [2.878042, 3.071907, 3.965038], [2.877, 2.877, 11.909836], [3.05451, 2.871056, 19.823457], [2.868616, 0.075102, 1.988391], [2.876981, 3e-06, 9.924864], [2.966212, -0.008892, 17.833908], [5.745303, 2.945113, 1.994436], [5.754019, 2.877003, 9.924864], [5.843415, 2.864772, 17.840486], [2.877996, 0.049769, 5.983366], [2.877019, -3e-06, 13.894809], [5.754584, 2.927697, 5.98268], [5.753981, 2.876997, 13.894809], [5.828365, 2.885863, 21.824085], [1.220752, 1.635857, 23.954206], [1.149343, 1.689115, 31.854916], [1.184218, 1.615109, 40.122286], [4.02259, 1.105279, 23.914532], [3.997309, 1.050702, 32.13911], [4.022683, 1.011285, 40.347193], [4.379207, 1.385289, -0.094329], [1.731938, 4.57066, 23.69347], [1.787406, 4.588316, 32.09406], [1.799222, 4.535993, 40.265745], [4.59764, 4.002781, 24.025063], [4.635372, 3.949903, 32.378253], [4.659017, 3.883109, 40.55426], [4.429346, 4.294853, -0.088975], [0.154658, -0.217652, 25.954718], [0.262874, 0.140473, 34.176939], [0.268232, -0.101898, 42.411171], [2.88149, 2.710145, 26.032316], [2.6882, 2.598721, 34.237006], [2.895083, 2.573248, 42.460589], [1.522693, 1.392598, 28.123654], [1.541365, 1.370564, 36.488191], [1.615658, 1.256673, 44.585388], [4.242874, 1.316193, 27.945341], [4.347163, 1.461702, 36.206848], [4.342609, 1.30607, 44.422154], [1.524466, 4.18166, 28.123991], [1.449839, 4.131323, 36.25183], [1.562211, 4.094486, 44.466945], [4.360327, 4.109153, 27.882473], [4.255637, 4.222461, 35.970487], [4.408118, 4.037172, 44.358323], [5.550478, 5.754782, 21.752936], [5.539292, 5.474605, 30.055649], [5.534128, 5.452552, 38.281739], [5.848855, 5.461433, 46.533717], [3.138024, 2.769717, 30.002143], [3.108802, 2.994304, 38.221672], [3.086941, 2.672463, 46.420422], [5.798858, -0.006855, 23.878834], [5.769358, -0.057491, 32.116585], [5.772757, -0.098474, 40.34049], [2.858134, 2.909111, 23.916591], [2.892358, 2.819509, 32.116585], [2.882441, 2.785903, 40.315439], [2.828935, 2.948599, -0.028748], [5.779208, 0.018359, 28.005279], [5.775501, -0.080488, 36.229339], [5.747439, -0.087219, 44.470277], [2.872191, 2.935851, 28.027039], [2.898501, 2.796512, 36.229339], [2.832232, 2.791875, 44.44314], [2.857652, 0.280604, 26.036627], [2.853058, 0.016145, 34.194043], [2.797428, 0.060737, 42.451866], [-0.16344, 3.044449, 25.989811], [0.035577, 2.793864, 34.28564], [-0.19128, 2.850669, 42.500821], [3.051212, 5.876309, 21.927992], [2.929188, 5.936298, 30.010695], [2.943943, 5.57688, 38.264634], [2.728012, 5.877678, 46.46371], [5.672341, 2.975554, 29.975163], [5.761425, 2.799161, 38.173038], [5.539272, 2.93112, 46.465099]]}}, "run_times": ["r²SCAN relaxation of a strained layer in the DFT code, 4 runs (20 atoms): 17 to 64 s each on 16 vCPUs (AMD EPYC).", "r²SCAN bands and permittivity of a strained layer in the DFT code, 2 runs (20 atoms): 65 to 272 s each on 16 vCPUs (AMD EPYC, Intel Xeon).", "r²SCAN, HSE06, dielectric-dependent hybrid and spin–orbit levels of a strained layer in the DFT code, 2 runs (20 atoms): 135 to 263 s each on 16 vCPUs (Intel Xeon).", "r²SCAN relaxation of the superlattice (120 atoms): 327 s on 16 vCPUs (AMD EPYC)."]}